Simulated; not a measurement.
{"material": "amorphous Al₂O₃", "defect": "interstitial B", "method": "These results are calculated by density functional theory, in the hybrid HSE06 unless a key names another functional. The film is modelled by 6 periodic cells, with no surface, which were chosen from 8 for a low energy and a wide gap. First the learned potential PET-MAD-S 1.6 quenched them from the melt at about 60 K/ps, with springs to keep hot anions from pairing. r²SCAN then aged each by keeping whichever of over 100 local disturbances lowered it, and r²SCAN+rVV10 relaxed it to zero stress. Plain r²SCAN then relaxed its atoms once more. Each site is a random hollow of a cell. The film only relaxes about the defect, and isn't melted or annealed with it, so an impurity that was there during growth may be bonded otherwise. The search can move the defect by a bond or more, and to another place at each charge. Our plane-wave PAW DFT code relaxed each charge at fixed volume and spin, first in r²SCAN (500 eV) from distorted starts and from the neighbouring charges' structures, and then in HSE06 (450 eV) from the best of those, at the k-point (¼, ¼, ¼), with Γ too for the band edges. Spin–orbit coupling and zero-point motion are left out. Charged cells have Kumagai and Oba's correction, and vertical levels that of Gake et al., both in our own code, with the film's dielectric constants from perturbation theory in r²SCAN, at Γ in one to three of its cells.", "known_error": "In our tests, mostly on vacancies, H and main-group guests in oxides and nitrides, a site's thermodynamic level in HSE06 moved by 0.05 eV in VASP at the same structures (root mean square), by 0.2 in a cell four times as large, and by 0.2 with 60% more starts, which moved a mean of six sites by 0.1. Most hardly moved, and a few by 1 eV or more. Those starts moved HSE06's vertical levels by 0.4 eV, and formation energies in both HSE06 and r²SCAN by 0.2, apart from two sites in Si₃N₄. Where we compared them, HSE06's gaps of such cells lay from about 1.5 eV under measured ones (SiO₂ and AlN) to about 1 over (Nb₂O₅), so whether a level near an edge is in a real film's gap isn't settled.", "check_against_measurements": "In HSE06, eleven vertical levels in amorphous oxides were 0.9 eV from measured absorption, photoemission and detrapping energies (root mean square), which misses our bar of 0.6, though an absorption also has the attraction that these leave out. The error in a change was 1.2 eV, against 2.1 for predicting none. HSE06's thermodynamic levels in two silicate glasses failed against redox potentials in melts: under 80% of pairs were in order, and changes were worse than predicting none. A melt compensates each charge and these cells don't, and the errors follow the defect's charge, by about 1 eV for each unit.", "definitions": "A level is the Fermi level at which two relaxed charges are equal in energy, whatever barrier lies between them. A vertical level keeps the atoms of its first charge, and has no attraction between electron and hole. Each method's edges are its own highest filled and lowest empty levels of the same cell with nothing added. They can be tail states, and they and the film's own traps can lie on the miscoordinated atoms that a fast quench leaves. U is the level at which a charge gains an electron less that at which it loses one. It is given only at sites where every carrier is on or beside the defect, and the spin on the B changes in both steps with no bond between anions made or broken, so its mean needn't be the difference of the mean levels. A carrier counts as spread if under about half of it lies in a sphere of 15 atoms' volume. So small a cell can't hold a shallow, hydrogen-like state. A state with no unpaired electron is spin-restricted. Each method has its own state of each charge, which is the lowest that it found, except that one with a spread carrier has to be 0.7 eV lower to count, and one with a carrier trapped elsewhere 0.5 eV. Charges that weren't tried can be lower, as the film itself can trap further carriers. A bond is any contact within 0.45 Å of the covalent radii's sum that no third atom bridges at over 80°. Formation energies have the Fermi level at the method's own valence edge, and exchange atoms with α-rhombohedral B. They leave out what the glass itself gained, where undoing the defect shows a gain. If the B held all the change, its formal valence would be the charge. An atom's spin or share is that in its Voronoi cell.", "charges_tried": ["+3", "+2", "+1"], "site": "6 of 6", "place_angstrom": [4.71, 0.32, 2.96], "the_host_cells_atoms_by_number_of_bonds_in_r2scan": {"Al": {"4": 23, "5": 18, "6": 3}, "O": {"2": 2, "3": 60, "4": 4}}, "structure_before_relaxing_made_from_the_r2scan_host": {"lattice_angstrom": [[10.379, -0.126, -0.168], [-0.122, 10.994, 0.298], [-0.164, 0.294, 10.325]], "positions_angstrom": {"Al1": [9.37, 5.5, 9.98], "Al2": [4.65, 4.14, 8.92], "Al3": [6.24, 9.67, 0.53], "Al4": [5.31, 1.0, 8.33], "Al5": [2.15, 4.43, 6.67], "Al6": [9.16, 10.41, 7.39], "Al7": [10.15, 7.38, 1.06], "Al8": [6.72, 7.25, 6.27], "Al9": [5.57, 5.66, 3.26], "Al10": [0.75, 8.6, 6.04], "Al11": [1.83, 10.7, 7.97], "Al12": [3.55, 9.36, 9.43], "Al13": [1.16, 7.33, 8.89], "Al14": [2.05, 1.73, 5.33], "Al15": [7.47, 1.43, 6.8], "Al16": [10.28, 11.08, 3.56], "Al17": [8.65, 8.2, 3.78], "Al18": [3.04, 5.98, 4.01], "Al19": [3.95, 3.55, 1.84], "Al20": [4.0, 6.62, 7.93], "Al21": [2.92, 0.42, 2.65], "Al22": [7.67, 2.97, 0.29], "Al23": [0.22, 1.63, 0.87], "Al24": [8.01, 4.48, 5.14], "Al25": [8.55, 0.62, 9.44], "Al26": [1.61, 8.7, 3.57], "Al27": [1.1, 4.72, 2.21], "Al28": [7.91, 8.29, 9.04], "Al29": [9.87, 2.8, 3.22], "Al30": [7.86, 5.78, 2.03], "Al31": [0.35, 6.05, 4.68], "Al32": [4.38, 8.55, 2.34], "Al33": [7.7, 0.39, 2.15], "Al34": [0.78, 10.07, 10.88], "Al35": [10.03, 5.36, 7.37], "Al36": [4.69, 3.72, 5.64], "Al37": [6.99, 10.04, 4.84], "Al38": [2.98, 2.4, 10.17], "Al39": [3.97, 9.02, 6.15], "Al40": [5.11, 0.81, 4.88], "Al41": [5.52, 6.89, 0.17], "Al42": [7.06, 4.31, 7.69], "Al43": [6.58, 2.65, 3.2], "Al44": [0.52, 2.28, 8.1], "O45": [4.55, 5.19, 4.71], "O46": [7.18, 8.22, 4.81], "O47": [6.41, 8.48, 9.95], "O48": [0.77, 9.97, 4.61], "O49": [6.97, 5.53, 6.29], "O50": [1.69, 1.3, 7.05], "O51": [0.57, 3.09, 1.83], "O52": [8.92, 2.34, 10.09], "O53": [8.6, 4.95, 8.4], "O54": [5.81, 9.51, 2.21], "O55": [10.44, 4.52, 3.46], "O56": [5.61, 1.06, 6.58], "O57": [8.2, 3.13, 3.87], "O58": [7.76, 3.13, 6.46], "O59": [5.17, 9.98, 5.28], "O60": [2.89, 7.78, 8.69], "O61": [2.81, 4.63, 2.67], "O62": [3.76, 3.77, 0.11], "O63": [8.71, 7.18, 10.12], "O64": [7.9, 10.87, 6.22], "O65": [0.64, 3.85, 7.33], "O66": [8.39, 4.48, 0.94], "O67": [7.63, 10.67, 0.83], "O68": [3.2, 5.08, 7.87], "O69": [5.5, 3.97, 2.48], "O70": [1.29, 2.3, 9.73], "O71": [0.74, 8.18, -0.24], "O72": [4.92, 7.58, 6.72], "O73": [1.93, 5.6, 5.42], "O74": [5.42, 2.56, 4.56], "O75": [4.33, 7.06, 3.25], "O76": [9.32, 1.2, 2.35], "O77": [6.41, 3.8, 9.38], "O78": [3.05, 9.62, 2.83], "O79": [6.94, 1.99, 1.59], "O80": [3.31, 0.85, 4.36], "O81": [7.06, 1.18, 8.53], "O82": [4.19, 8.06, 0.6], "O83": [9.46, 1.14, 7.66], "O84": [2.98, 3.16, 5.77], "O85": [8.5, 10.0, 3.59], "O86": [2.47, 8.45, 5.41], "O87": [6.21, 6.28, 1.62], "O88": [0.34, 5.85, 1.19], "O89": [2.14, 10.47, 9.74], "O90": [10.05, 7.63, 4.68], "O91": [1.61, 6.89, 3.4], "O92": [10.93, 8.78, 1.91], "O93": [3.58, 1.74, 1.61], "O94": [5.32, 3.91, 7.24], "O95": [10.02, 11.2, 10.48], "O96": [4.12, 2.17, 8.88], "O97": [3.39, 10.0, 7.56], "O98": [0.5, 5.73, 9.14], "O99": [4.87, 10.58, 9.69], "O100": [1.16, 11.48, 2.37], "O101": [6.63, 0.63, 3.67], "O102": [5.1, 6.08, 9.18], "O103": [7.79, 7.94, 7.4], "O104": [0.53, 7.24, 7.24], "O105": [0.4, 9.88, 7.29], "O106": [7.31, 5.49, 3.72], "O107": [0.53, 1.77, 4.43], "O108": [8.49, 9.93, 8.92], "O109": [8.81, 7.24, 2.33], "O110": [9.52, 5.26, 5.68], "B111": [4.71, 0.32, 2.96]}}, "gap_in_hse06_ev": 5.28, "gap_in_r2scan_ev": 4.16, "levels": [{"charges": "+3/+2", "above_valence_edge_in_hse06_ev": 4.01, "below_conduction_edge_in_hse06_ev": 1.26, "above_valence_edge_in_r2scan_ev": 3.06}, {"charges": "+2/+1", "above_valence_edge_in_hse06_ev": 1.72, "below_conduction_edge_in_hse06_ev": 3.56, "above_valence_edge_in_r2scan_ev": 0.86}, {"charges": "+3/+1", "above_valence_edge_in_hse06_ev": 2.87, "below_conduction_edge_in_hse06_ev": 2.41, "above_valence_edge_in_r2scan_ev": 1.96}], "vertical_levels": [{"from_charge": "+2", "to_charge": "+3", "above_valence_edge_in_hse06_ev": -0.16, "below_conduction_edge_in_hse06_ev": 5.43, "notes_on_hse06": ["Here it lies within the valence band."]}, {"from_charge": "+2", "to_charge": "+1", "above_valence_edge_in_hse06_ev": 4.26, "below_conduction_edge_in_hse06_ev": 1.01}, {"from_charge": "+1", "to_charge": "+2", "above_valence_edge_in_hse06_ev": -0.5, "below_conduction_edge_in_hse06_ev": 5.78, "notes_on_hse06": ["Here it lies within the valence band."]}], "u_by_charge_in_hse06_ev": {"+2": -2.3}, "states_in_hse06": [{"charge": "+3", "unpaired_electrons": 0, "lowest_of_the_charges_tried_at_fermi_levels": "below 2.87 eV", "formation_energy_in_r2scan_ev": -4.18, "correction_included_in_hse06_ev": 2.01, "bonds_of_the_added_B": "O at 1.34, O at 1.39, O at 1.42 Å", "unpaired_electrons_tried_in_either_method": [0], "starts": {"HSE06": 1, "r²SCAN": 14}, "largest_force_ev_per_angstrom": 0.048, "relaxed_positions_of_atoms_that_moved_over_0.15_angstrom": {"Al3": [6.18, 9.54, 0.58], "Al6": [9.31, 10.62, 7.43], "Al8": [6.31, 7.22, 6.03], "Al10": [0.56, 8.59, 6.08], "Al15": [7.74, 1.61, 6.93], "Al16": [10.57, 11.33, 3.53], "Al17": [9.35, 8.56, 3.31], "Al18": [2.98, 5.84, 3.96], "Al23": [0.23, 1.69, 0.73], "Al25": [8.45, 0.61, 9.59], "Al28": [7.82, 8.37, 8.86], "Al32": [4.22, 8.34, 2.3], "Al34": [0.81, 10.17, 11.02], "Al37": [6.52, 10.08, 6.49], "Al39": [3.75, 9.01, 6.18], "O46": [6.51, 7.95, 4.42], "O48": [0.28, 9.9, 4.41], "O49": [6.99, 5.68, 6.35], "O54": [5.83, 9.09, 2.38], "O56": [5.79, 0.7, 6.63], "O59": [5.08, 9.91, 5.44], "O61": [2.69, 4.51, 2.67], "O63": [8.84, 7.29, 9.78], "O64": [8.01, 11.01, 6.3], "O67": [7.45, 10.66, 0.91], "O69": [5.4, 3.9, 2.58], "O71": [0.86, 8.27, -0.11], "O72": [4.59, 7.5, 6.62], "O74": [5.49, 2.54, 4.78], "O75": [4.19, 6.85, 3.08], "O76": [9.27, 1.03, 2.57], "O79": [7.08, 2.12, 1.63], "O83": [9.52, 1.31, 7.65], "O85": [7.9, 9.6, 3.38], "O86": [2.24, 8.67, 5.37], "O92": [10.73, 8.78, 2.01], "O100": [1.28, 11.41, 2.27], "O101": [6.32, 0.71, 3.45], "O103": [7.04, 8.49, 7.17], "O104": [0.33, 7.36, 7.32], "O107": [0.69, 1.87, 4.4], "B111": [6.86, -2.14, 3.16]}}, {"charge": "+2", "unpaired_electrons": 1, "carriers": "on or beside the defect", "formation_energy_in_r2scan_ev": -1.13, "correction_included_in_hse06_ev": 1.09, "bonds_of_the_added_B": "O at 1.42, O at 1.45, O at 1.51 Å", "atoms_with_most_spin": [{"atom": "B111", "spin": 0.5}, {"atom": "Al21", "spin": 0.11, "from_the_added_atom_angstrom": 2.7, "bonds": "O at 1.78, O at 1.82, O at 1.84, O at 1.87 Å"}], "unpaired_electrons_tried_in_either_method": [1], "starts": {"HSE06": 1, "r²SCAN": 19}, "largest_force_ev_per_angstrom": 0.026, "relaxed_positions_of_atoms_that_moved_over_0.15_angstrom": {"Al17": [8.82, 8.18, 3.79], "Al19": [3.83, 3.52, 1.75], "Al26": [1.49, 8.62, 3.66], "Al32": [4.08, 8.37, 2.24], "Al33": [7.77, 0.68, 2.04], "Al34": [0.8, 10.15, 11.07], "Al37": [7.43, 10.03, 4.89], "Al40": [4.99, 0.92, 4.89], "Al43": [6.67, 3.18, 3.18], "O48": [0.92, 10.01, 4.71], "O54": [5.49, 9.49, 2.36], "O57": [8.29, 2.99, 3.98], "O59": [5.02, 9.98, 4.89], "O67": [7.44, 10.71, 0.92], "O69": [5.33, 4.06, 2.35], "O71": [0.89, 8.19, -0.06], "O74": [5.56, 2.56, 4.48], "O78": [2.88, 9.5, 2.75], "O79": [6.98, 2.22, 1.7], "O85": [8.8, 9.95, 3.75], "O90": [10.23, 7.65, 4.67], "O92": [10.74, 8.79, 2.05], "O101": [6.67, 0.16, 3.43], "O106": [7.19, 5.1, 3.6], "O109": [8.83, 7.11, 2.44], "B111": [5.48, -0.62, 3.17]}}, {"charge": "+1", "unpaired_electrons": 0, "carriers": "on or beside the defect", "lowest_of_the_charges_tried_at_fermi_levels": "above 2.87 eV", "formation_energy_in_r2scan_ev": -0.27, "correction_included_in_hse06_ev": 0.29, "bonds_of_the_added_B": "O at 1.41, O at 1.42, Al at 2.16 Å", "other_minima": [{"uncorrected_energy_over_this_in_hse06_ev": 0.34, "unpaired_electrons": 0}], "unpaired_electrons_tried_in_either_method": [0, 2], "starts": {"HSE06": 2, "r²SCAN": 23}, "largest_force_ev_per_angstrom": 0.017, "relaxed_positions_of_atoms_that_moved_over_0.15_angstrom": {"Al16": [10.67, 11.18, 3.51], "Al21": [3.26, 0.35, 2.56], "Al24": [8.11, 4.38, 5.22], "Al26": [1.47, 8.63, 3.65], "Al32": [4.14, 8.37, 2.24], "Al33": [7.92, 0.42, 2.19], "Al34": [0.85, 10.15, 11.13], "Al37": [7.0, 9.89, 4.91], "Al43": [6.72, 3.06, 3.18], "O54": [5.54, 9.55, 2.18], "O57": [8.36, 2.96, 4.0], "O69": [5.41, 4.0, 2.35], "O71": [0.88, 8.19, -0.04], "O74": [5.61, 2.52, 4.5], "O76": [9.53, 1.1, 2.37], "O78": [2.85, 9.4, 2.74], "O79": [7.15, 2.08, 1.76], "O85": [8.33, 9.94, 3.59], "O92": [10.69, 8.81, 2.06], "O93": [3.5, 1.85, 1.51], "O100": [1.4, 11.37, 2.24], "O101": [6.4, 0.24, 3.37], "O106": [7.23, 5.06, 3.62], "O107": [0.71, 1.81, 4.38], "O109": [8.81, 7.11, 2.43], "B111": [5.32, -0.28, 2.61]}}]}